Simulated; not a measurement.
{"formula": "LaVGe3", "space_group": "P6_3/mmc", "property": "surface energy and work function", "of": {"face": "(1 0 -1 1)", "terminations": ["2 Ge, with V at 0.21 Å beneath it as cut", "Ge, with La at 0.24 Å beneath it as cut"]}, "method": {"name": "r²SCAN on a slab", "program": "dft", "known_error": "In our r²SCAN tests on four faces of Fe and Ni, work functions were 0.25 to 1.0 eV too low, and Fe's mean surface energy matched measurement; other magnets' are untested."}, "notes": ["The slab was started in the crystal's magnetic order, and no other was tried at the face.", "The surface stress is rough: in our test on one face of a metal, it went from 0.8 to 1.9 N/m with the mesh and the thickness.", "The moments are sizes, for each element's outermost atoms, however deep those lie. Each is within a sphere whose radius is about 0.4 of its atom's shortest bond, so a change in that bond at the face changes the value by that alone.", "The cut breaks 20.1 La–Ge (3.15 to 3.26 Å), 6.0 V–Ge (2.58 Å), 4.0 Ge–Ge (2.56 Å) and 2.0 V–V (2.91 Å) bonds per nm², for the two new faces together.", "The slab's two sides differ, so its energy and stress are their means, and any pair of numbers is in the order of the terminations.", "The slab is bare and stoichiometric. A learned potential (PET-OMat) chose its cut and starting positions, from which r²SCAN relaxed it, with its middle held. A reconstruction may have been missed, and no other thickness was tried.", "The remaining notes are on the crystal's structure and ground state.", "r²SCAN can give a metal moments that are too large, or that the real one lacks, and can choose the wrong order."], "values": {"mean_surface_energy_J_per_m2": 1.3, "work_function_eV": [4.73, 3.52], "mean_tensile_surface_stress_averaged_over_directions_N_per_m": 1.1, "outer_atoms_move_out_from_slab_middle_A": [{"Ge": 0.0}, {"Ge": 0.07}], "moment_within_spheres_of_topmost_atoms_μB": [{"V": 1.31}, {"V": 1.67}], "their_moment_within_spheres_in_the_crystal_μB": [{"V": 1.59}, {"V": 1.59}]}, "structure": {"cell": {"a": 6.26, "c": 5.814}, "sites": [["La", "2c", "1/3", "2/3", 0.25], ["V", "2a", 0, 0, 0], ["Ge", "6h", 0.803, 0.606, 0.25]], "relaxed_in": "r²SCAN", "starting_structure": "a calculated one from the Materials Project", "slab": {"atoms": 30, "thickness_A": 11.9, "surface_cell": {"a": 6.26, "b": 8.54, "gamma": 68.5}}}, "ground_state": {"method": "r²SCAN", "program": "dft", "energy_above_hull_meV_per_atom": 0, "magnetic_order": "antiferromagnetic"}, "notes_on_the_results": {"notes": ["Another cut of this face gives 1.37 J/m², as the mean of its two sides."]}, "run_times": {"this_property": ["The learned potential PET-OMat, first guess at the structure, which DFT may not use (10 atoms): 12 s on 4 vCPUs (AMD EPYC).", "The learned potential PET-OMat, screening and relaxations of candidate slabs, 3 runs (at most 96 atoms): from 28 s (1 face) to 3.1 min (12 faces) on 16 vCPUs (AMD EPYC), summing to 4.4 min.", "r²SCAN relaxation in a fixed cell, 6 runs (spin-polarised, cell with vacuum): from 60 s (20 atoms, 36 k-points, 4 steps) to 6.8 min (60 atoms, 15 k-points, 5 steps) on 16 vCPUs (AMD EPYC), summing to 18 min.", "r²SCAN single point, 9 runs: from 23 s (20 atoms, 90 k-points, cell with vacuum) to 5.3 min (30 atoms, 81 k-points, spin-polarised, cell with vacuum) on 16 vCPUs (AMD EPYC), summing to 17 min.", "r²SCAN single point (60 atoms, 35 k-points, spin-polarised, cell with vacuum): 6.1 min on 32 vCPUs (AMD EPYC).", "Together these used 14 vCPU-hours.", "These runs were for 5 cuts of its faces together."]}}